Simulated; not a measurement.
{"formula": "Ba3Sn2MoO9", "space_group": "C2/m", "property": "lattice thermal conductivity", "of": {"temperature_K": 600}, "method": {"name": "the phonons' Boltzmann equation with three-phonon, four-phonon and isotope scattering but none by spins, and wave-like tunnelling between branches, on forces from r²SCAN+U", "program": "The DFT code, phono3py 4.13 and FourPhonon 1.3, with our own scripts for the force constants", "known_error": "Our test against measurement left out runs that failed such a check."}, "notes": ["The crystal is taken as perfectly ordered, and any mixing of its elements on one kind of site, as in a solid solution, would usually lower the conductivity, and greatly if their masses differ widely.", "The forces are those of the antiferromagnetic state that was calculated, at 0 K. Heat that the spins carry is left out, and so is their scattering of phonons. That scattering would lower the lattice's part, above all where the spins are disordered. In our test at 300 K, MnF₂, MnO and MnTe, and NiO and Fe₂O₃ with a U, came out at 0.7 to 1.4 times their measured conductivities, but Cr₂O₃ at 3.4 times.", "An element's sites are numbered in the order in which the structure lists them.", "Wavevectors q are in the reciprocal axes of the conventional cell.", "The values leave out spin–orbit coupling.", "The remaining notes are on the crystal's structure and ground state.", "The gap in r²SCAN+U may be too narrow, but a U on Mo or W can also open a gap in a crystal that is really a metal.", "r²SCAN+U can choose the wrong magnetic order, or give one to a crystal that really has none.", "With a U, an order of the d orbitals can distort a crystal far more than it really does."], "caution": "Some of these results are doubtful; see the notes after them.", "structure": {"cell": {"a": 10.138, "b": 5.801, "c": 7.14, "beta": 90.74}, "sites": [["Ba", "2a", 0, 0, 0], ["Ba", "4i", 0.332, 0, 0.6652], ["Sn", "4i", 0.3338, 0, 0.1672], ["Mo", "2c", 0, 0, 0.5], ["O", "2b", 0, 0.5, 0], ["O", "4e", 0.25, 0.25, 0], ["O", "4i", 0.1718, 0, 0.3349], ["O", "8j", 0.0793, 0.2471, 0.6663]], "relaxed_in": "r²SCAN+U (U = 2.7 eV on Mo)", "starting_structure": "a calculated one from the Alexandria database"}, "values": {"conductivity_W_per_m_K": null}, "ground_state": {"method": "r²SCAN+U", "program": "dft", "energy_above_hull_meV_per_atom": 17, "magnetic_order": "antiferromagnetic"}, "notes_on_the_results": {"notes": ["Those differ slightly, which adds to the error of any difference between the runs, and can by itself fail a check.", "The conductivity isn't settled, since the fitted force constants miss the cubic forces by 28.9%, where the limit is 25%. That is a failure of the fit, which in a magnet or a metal can come of the electrons changing their state as the atoms move.", "The solution itself came to 3.29 W/(m K), as a mean over directions. That and the figures below may be far off, and count as no values. The force constants were fitted to the forces in 48 randomly displaced supercells, with Born charges found by perturbation theory with PBEsol+U, on the crystal as relaxed in that, with a U of 4.38 eV on Mo.", "By direction, the solution came to 3.11 W/(m K) along a, 3.44 along b and 3.32 along c, and its principal values are 2.98, 3.44 and 3.46. The lowest lies 31° from a.", "The heat capacity is 2.80 MJ/(m³ K). In displacements as large as classical thermal motion's, the cubic forces are 23% of the harmonic ones. The strongest bonds set that figure, which says little of a loosely held atom. Over all the modes, most of which carry little heat, the phonons' widths are on average 5.3% of their frequencies. Four-phonon collisions make 13% of the scattering of those that carry the heat.", "Half of the heat is carried by phonons below 74 cm⁻¹, and nine tenths below 224, in a spectrum that reaches 776 and whose widest gap runs from 419 to 469. Half is carried by free paths of over 10 nm, in modes that hold 0.96% of the heat capacity. Half is carried by phonons that are faster than 3.0 km/s, and half by those that live longer than 3.8 ps. These medians follow whichever modes still carry the heat, so more scattering can raise them.", "By frequency, in steps of 50 cm⁻¹ from zero, the shares of the heat are 28, 34, 10, 14, 6 and 3%, with 5% above 300. By branch, counted from the lowest at each wavevector, the first 6 carry 17, 18, 25, 1, 2 and 1%, and the other 39 together 36%.", "These are the 8 modes with the largest shares of the heat on this mesh of 490 wavevectors, each with its number of equivalent wavevectors, its frequency, speed and lifetime, and their joint share: branch 3 at q = (0, 0, 1/7), ×2, 43 cm⁻¹, 6.2 km/s, 22 ps, 4.4%; branch 3 at q = (1/5, 0, 0), ×2, 40 cm⁻¹, 5.9 km/s, 20 ps, 3.6%; branch 3 at q = (0, 1/7, 0), ×2, 53 cm⁻¹, 6.1 km/s, 12 ps, 3.0%; branch 3 at q = (1/5, 1/7, 0), ×4, 64 cm⁻¹, 5.5 km/s, 7.7 ps, 2.5%; branch 3 at q = (0, 1/7, 1/7), ×4, 66 cm⁻¹, 5.5 km/s, 6.7 ps, 2.2%; branch 3 at q = (1/5, 1/7, −1/7), ×4, 74 cm⁻¹, 5.2 km/s, 6.7 ps, 1.7%; branch 3 at q = (1/5, 0, 1/7), ×2, 60 cm⁻¹, 5.9 km/s, 9.4 ps, 1.5%; branch 2 at q = (1/5, 1/7, 0), ×4, 40 cm⁻¹, 3.4 km/s, 12 ps, 1.4%. The modes nearest Γ also stand for the longer waves that the mesh misses, so their shares, and those of the lowest frequencies, depend on the mesh.", "It would be 13% higher without four-phonon scattering, the same with one isotope of each element, and the same by relaxation times. Tunnelling between modes gives 22% of it, or 0.73 W/(m K), which is left out of the shares of the heat above. Our own correction for the longest sound waves, which phono3py's mesh samples poorly, gives 11% of the conductivity. In grains of 100 nm, whose walls scatter every phonon, it is 2.79 W/(m K), or 85% as much. That includes 0.73 W/(m K) of tunnelling, which was calculated again with the walls' scattering added to the modes' widths. Of the heat in those grains, tunnelling aside, half is carried below 89 cm⁻¹ and nine tenths below 249, and the lowest three branches carry 51%. With tunnelling, the conductivity within such a grain is 2.63 W/(m K) along a, 2.97 along b and 2.76 along c. Tunnelling isn't calculated again for the mean values without four-phonon scattering and with one isotope of each element, but is held at 0.73 W/(m K).", "By the fitted force constants, the lowest optical mode at Γ is 103 cm⁻¹, moving the atoms mostly along c, with 94% of its kinetic energy on Ba (71% on Ba1 and 23% on Ba2); and the lowest mode of the waves that double the cell, at q = (0, 0, 1/2), is 72 cm⁻¹, moving the atoms mostly along a, with 69% of its kinetic energy on Ba (43% on Ba1 and 26% on Ba2), 20% on Sn and 11% on O. A mode can be low because its atoms are heavy, so these shares needn't show which atom is held most loosely.", "At 600 K its phonons are strongly damped. Heat then also shifts their frequencies, which is left out, and can change the value by a third or more.", "A separate calculation of its harmonic spectrum, by frozen waves, found no imaginary mode at its own wavevectors.", "The remaining notes are on the crystal's structure and ground state.", "The crystal's relaxation began in space group P-3m1 with 15 atoms in the primitive cell, and didn't keep that symmetry."]}, "run_times": {"this_property": ["Drawing of randomly displaced supercells: 2 s on 4 vCPUs (AMD EPYC).", "r²SCAN+U single point, 50 runs (spin-polarised): from 60 s (90 atoms, 2×2×2 k-mesh) to 11 min (150 atoms, 2×2×2 k-mesh) on 16 vCPUs (AMD EPYC), summing to 2.9 h.", "r²SCAN+U single point, 2 runs (120 atoms, 6 k-points, spin-polarised): 12 to 14 min each on 16 vCPUs (AMD EPYC).", "PBEsol+U single point, 2 runs (30 atoms, 24 k-points, spin-polarised): 26 to 27 s each on 4 vCPUs (AMD EPYC).", "PBEsol+U single point (30 atoms, 96 k-points, spin-polarised): 20 s on 16 vCPUs (AMD EPYC).", "PBEsol+U search for the lowest filling of the orbitals (30 atoms, 8 k-points, spin-polarised, light settings): 1.7 min on 4 vCPUs (AMD EPYC).", "PBEsol+U relaxation (30 atoms, 24 k-points, spin-polarised, 7 steps): 20 s on 16 vCPUs (AMD EPYC).", "PBEsol+U single point with band energies, 3 runs (30 atoms, 96 k-points, spin-polarised): from 22 s (bands at 21 k-points) to 56 s (bands at 73 k-points) on 16 vCPUs (AMD EPYC), summing to 1.7 min.", "PBEsol+U DFPT permittivity and Born charges with their ground state (30 atoms, 60 k-points, further k-points of its own for the field's response, spin-polarised): 1.8 min on 16 vCPUs (AMD EPYC).", "phono3py and FourPhonon, phonon Boltzmann transport with three-phonon scattering and randomly sampled four-phonon processes, after a fit of force constants to given forces (15 atoms, 490 three-phonon q-points): 6.9 min on 16 vCPUs (AMD EPYC).", "Together these used 56 vCPU-hours."]}}